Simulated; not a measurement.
{"formula": "LiGaTeS", "space_group": "Cc", "property": "band gap", "method": {"name": "HSE06, without phonons or spin–orbit coupling, but for the values that name the coupling", "program": "dft", "known_error": "In our tests on 150 semiconductors to which it gave 1 to 4 eV, HSE06 missed the measured gap by 0.3 eV on average, and was up to about 1 eV too narrow in ionic ones."}, "notes": ["The change that spin–orbit coupling makes to the gap is from HSE06 made self-consistent with it.", "In our tests on 16 gaps under 4 eV, HSE06 with the coupling was 0.2 eV narrower than measured on average, and it can be 1 eV narrower in an ionic crystal."], "structure": {"cell": {"a": 8.449, "b": 8.488, "c": 6.778, "beta": 125.78}, "sites": [["Li", "4a", 0, 0.1543, 0], ["Ga", "4a", 0.0455, 0.3896, 0.4993], ["Te", "4a", 0.166, 0.1296, 0.7499], ["S", "4a", 0.1469, 0.3914, 0.2484]], "relaxed_in": "r²SCAN", "starting_structure": "a calculated one from the Open Quantum Materials Database"}, "values": {"band_gap_eV": 3.04, "gap_type": "direct", "valence_top_at": "Γ", "conduction_bottom_at": "Γ", "least_direct_gap_eV": 3.04, "band_gap_with_spin_orbit_eV": 2.93, "least_direct_gap_with_spin_orbit_eV": 2.93}, "ground_state": {"method": "r²SCAN", "program": "dft", "energy_above_hull_meV_per_atom": 28, "band_gap_eV": 2.59, "band_gap_with_spin_orbit_eV": 2.5, "magnetic_order": "none"}, "run_times": {"this_property": ["HSE06 single point with band energies, 2 runs (8 atoms): 19 s (48 k-points, bands at 5 k-points) and 23 s (3×3×3 k-mesh, bands at 1 k-point) on 16 vCPUs (Intel Xeon).", "HSE06+SOC single point with band energies (8 atoms, 3×3×3 k-mesh, bands at 1 k-point): 78 s on 16 vCPUs (Intel Xeon).", "Together these used 32 vCPU-minutes."]}}